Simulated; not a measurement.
{"formula": "PdNb2O6", "space_group": "C2/c", "property": "lattice thermal conductivity", "of": {"temperature_K": 300}, "method": {"name": "the phonons' Boltzmann equation with three-phonon, four-phonon and isotope scattering, and wave-like tunnelling between branches, on forces from r²SCAN", "program": "The DFT code, phono3py 4.13 and FourPhonon 1.3, with our own scripts for the force constants", "known_error": "In our test of r²SCAN near 300 K on 44 crystals that are bonded in three dimensions, it lay typically 13% above single crystals' measured values and 50% above polycrystals', and one in ten was off by a factor of 2."}, "notes": ["The crystal is taken as perfectly ordered, and any mixing of its elements on one kind of site, as in a solid solution, would usually lower the conductivity, and greatly if their masses differ widely.", "The conductivity is a mean over directions, for the perfect lattice as it is at 0 K, whether or not that survives to this temperature.", "The force constants were fitted to the forces in 78 randomly displaced supercells, with Born charges found by perturbation theory with r²SCAN.", "The strongest bonds set the cubic forces' share, which says little of a loosely held atom.", "The carriers' medians are weighted by the heat that each mode carries, and that of the free path needn't be the product of the other two. These medians follow whichever modes still carry the heat, so more scattering can raise them.", "The carriers' speed along a direction is only its part that way, and the figures that name no direction are of the mean.", "Branches are counted from the lowest at each wavevector.", "The phonons' mesh has 378 wavevectors, and a listed mode's share of the heat is that of all its equivalent wavevectors together. The modes nearest Γ also stand for the longer waves that the mesh misses, so their shares, and those of the lowest frequencies, depend on the mesh.", "Tunnelling between branches is in the conductivity, and is left out of the shares of the heat and of the medians.", "An element's sites are numbered in the order in which the structure lists them.", "Wavevectors q are in the reciprocal axes of the conventional cell.", "The remaining notes are on the crystal's structure and ground state.", "In our tests on compounds of Rh, Ir, Pd, Pt or Au with oxygen or a halogen, the gap in r²SCAN was typically 30 to 50% narrower than HSE06's, which may itself be too wide."], "structure": {"cell": {"a": 17.604, "b": 4.683, "c": 5.786, "beta": 99.63}, "sites": [["Pd", "4e", 0, -0.0001, 0.25], ["Nb", "8f", 0.1712, 0.2503, 0.1371], ["O", "8f", 0.0797, 0.0278, 0.0387], ["O", "8f", 0.1405, 0.487, 0.3521], ["O", "8f", 0.2243, 0.0362, 0.8543]], "relaxed_in": "r²SCAN", "starting_structure": "a calculated one from the Open Quantum Materials Database"}, "values": {"conductivity_W_per_m_K": 5.9, "conductivity_by_axis_W_per_m_K": {"a": 4.3, "b": 4.6, "c": 8.7}, "isotopically_pure_conductivity_W_per_m_K": 5.9, "conductivity_in_100_nm_grains_W_per_m_K": 4.1, "conductivity_by_axis_within_one_100_nm_grain_W_per_m_K": {"a": 2.8, "b": 3.1, "c": 6.4}, "frequency_below_which_heat_is_carried_in_100_nm_grains_cm-1": {"50%": 83, "90%": 248}, "percent_of_heat_by_the_lowest_three_branches_in_100_nm_grains": 56, "lattice_thermal_diffusivity_mm2_per_s": 2.4, "isochoric_heat_capacity_MJ_per_m3_K": 2.41, "heat_carriers": {"median_free_path_nm": 34, "median_speed_km_per_s": 2.9, "median_lifetime_ps": 10, "percent_of_heat_capacity_that_carries_half_the_heat": 0.99}, "heat_carriers_along_the_best_direction": {"median_speed_km_per_s": 2.6, "median_lifetime_ps": 8.1, "percent_of_heat_capacity_that_carries_half_the_heat": 0.87}, "heat_carriers_along_the_worst_direction": {"median_speed_km_per_s": 2.1, "median_lifetime_ps": 13, "percent_of_heat_capacity_that_carries_half_the_heat": 0.36}, "frequency_below_which_heat_is_carried_cm-1": {"50%": 63, "90%": 187}, "percent_of_heat_by_frequency_cm-1": {"0 to 50": 38, "50 to 100": 34, "100 to 150": 14, "150 to 200": 5, "200 to 250": 2, "250 to 300": 1, "300 to 350": 1, "over 350": 4}, "percent_of_heat_by_branch": {"1": 19, "2": 26, "3": 23, "4": 4, "5": 4, "6": 5, "7 to 54": 19}, "modes_that_carry_the_most_heat": [{"branch": 3, "at": "q = (0, 1/9, 0)", "equivalent_wavevectors": 2, "frequency_cm-1": 43, "speed_km_per_s": 4.9, "lifetime_ps": 47, "percent_of_heat": 3.9}, {"branch": 2, "at": "q = (1/3, 0, 0)", "equivalent_wavevectors": 2, "frequency_cm-1": 22, "speed_km_per_s": 3.5, "lifetime_ps": 120, "percent_of_heat": 3.6}, {"branch": 3, "at": "q = (0, 0, 1/7)", "equivalent_wavevectors": 2, "frequency_cm-1": 58, "speed_km_per_s": 6.8, "lifetime_ps": 18, "percent_of_heat": 2.9}, {"branch": 2, "at": "q = (0, 1/9, 1/7)", "equivalent_wavevectors": 4, "frequency_cm-1": 37, "speed_km_per_s": 3.2, "lifetime_ps": 47, "percent_of_heat": 2.6}, {"branch": 3, "at": "q = (1/3, 0, 0)", "equivalent_wavevectors": 2, "frequency_cm-1": 37, "speed_km_per_s": 5.9, "lifetime_ps": 27, "percent_of_heat": 2.3}, {"branch": 3, "at": "q = (1/3, 1/9, 0)", "equivalent_wavevectors": 4, "frequency_cm-1": 50, "speed_km_per_s": 4.7, "lifetime_ps": 19, "percent_of_heat": 2.2}, {"branch": 2, "at": "q = (0, 0, 1/7)", "equivalent_wavevectors": 2, "frequency_cm-1": 30, "speed_km_per_s": 3.7, "lifetime_ps": 44, "percent_of_heat": 2.1}, {"branch": 1, "at": "q = (0, 1/9, 1/7)", "equivalent_wavevectors": 4, "frequency_cm-1": 32, "speed_km_per_s": 3.2, "lifetime_ps": 30, "percent_of_heat": 1.8}], "heat_capacity_weighted_anharmonic_linewidth_percent_of_frequency": 1.9, "cubic_forces_at_classical_thermal_displacements_percent_of_harmonic": 15, "four_phonon_percent_of_heat_carrying_phonons_scattering": 5, "tunnelling_percent_of_conductivity": 7}, "ground_state": {"method": "r²SCAN", "program": "dft", "energy_above_hull_meV_per_atom": 67, "magnetic_order": "none"}, "notes_on_the_results": {"notes": ["The conductivity would be 5% higher without four-phonon scattering, and unchanged in the relaxation-time approximation.", "Our own correction for the longest sound waves, which phono3py's mesh samples poorly, gives 14% of the conductivity.", "The grains' walls are taken to scatter every phonon. The conductivity in grains includes 0.43 W/(m K) of tunnelling, which was calculated again with the walls' scattering added to the modes' widths. The values by axis within one grain include tunnelling.", "Tunnelling isn't calculated again for the mean values without four-phonon scattering and with one isotope of each element, but is held at 0.43 W/(m K).", "By the fitted force constants, the lowest optical mode at Γ is 92 cm⁻¹, moving the atoms mostly along c, with 52% of its kinetic energy on Pd, 31% on Nb and 18% on O (11% on O1); and the lowest mode of the waves that double the cell, at the zone-boundary point q = (1, 0, 0), is 28 cm⁻¹, moving the atoms mostly along b, with 69% of its kinetic energy on Nb and 31% on O (11% on O1 and 10% on O2). Under 40 cm⁻¹ the fit can be off by tens of cm⁻¹, and can hide a weak instability. A mode can be low because its atoms are heavy, so these shares needn't show which atom is held most loosely.", "A separate calculation of its harmonic spectrum, by frozen waves, found no imaginary mode at its own wavevectors."]}, "run_times": {"this_property": ["Drawing of randomly displaced supercells: 2 s on 4 vCPUs (AMD EPYC).", "r²SCAN single point, 82 runs: from 6 s (54 atoms, 8 k-points) to 65 s (90 atoms, 12 k-points) on 16 vCPUs, summing to 27 min.", "r²SCAN DFPT permittivity and Born charges with their ground state (18 atoms, 120 k-points, further k-points of its own for the field's response): 58 s on 16 vCPUs (Intel Xeon).", "phono3py and FourPhonon, phonon Boltzmann transport with three-phonon scattering and randomly sampled four-phonon processes, after a fit of force constants to given forces (18 atoms, 378 three-phonon q-points): 5.3 min on 16 vCPUs (AMD EPYC).", "Together these used 8.7 vCPU-hours."]}}